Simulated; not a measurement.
{"capacitor": "A film of tetragonal (P4mm) PbTiO₃ (001), 17 cation planes thick, ending in TiO₂, at the polar bulk's lattice, on SrO-ended SrRuO₃(001) and under Al(001)", "model": "It's a periodic stack at 0 K, which starts as one domain with abrupt, coherent interfaces, though the search may move their outermost anions. The two electrodes' slabs touch across the cell's boundary, which shorts the capacitor. The cell's area is 15.0 Å², each plane has 1 of the film's cations, and the electrodes are strained onto it. All but three planes at each face of the film move sideways as one, so in its middle the octahedra can't tilt, nor the film polarise in its plane. Each electrode is centred on the fourfold axis of a simple perovskite's cell, and the stack is held to whatever symmetry it has.", "method": "Plane-wave PAW DFT in VASP 6.6.1 at 520 eV, with 9 irreducible k-points, Gaussian smearing of 0.15 eV and no spin. For each face the learned potential PET-MAD proposed structures, from the registries that keep a simple perovskite's fourfold axis, at one orientation of the electrode. PET-MAD alone chose the two electrodes' registry on each other. The whole stack's atoms and its third cell vector were then relaxed in r²SCAN+rVV10, with PET-MAD proposing the steps. Every other method is a single point on that structure. A barrier is the distance from the Fermi level to the film's band edge, extrapolated to its outermost cations along the straight line of the electrostatic potential at its middle's atoms, whose slope is the field. In a polar (001) fluorite that line is fitted with a tail from each face, which falls to 31% a plane, so its field is the one that the middle would have without the faces' distortions. r²SCAN+rVV10's edges are those of a crystal that repeats the film's middle, on a Γ-centred mesh and without spin–orbit coupling. Each other method's edges are those, moved by its difference from r²SCAN+rVV10 in the bulk. r²SCAN+rVV10, PBEsol, LDA and RPBE, whose gaps are too small, are each self-consistent in the whole stack, as is TASK, whose gap is wider. The values with HSE06's edges keep r²SCAN+rVV10's potential and Fermi level in the stack. HSE06's shift of the bulk's edges is calculated with the PAW file Pb_d, and everything else with Pb_d_GW. The polarisation is the Berry phase of the crystal that repeats the middle, and the displacement field adds the electrons' response to the film's field, by PBEsol's optical permittivity. A layer's offset is null where it lacks a fifth or more of the bulk's anions. A contact is a pair within 1.2 times the sum of its covalent radii, and isn't a bond where anions lie between two metals.", "known_errors": "These ideal interfaces miss our marks against measured ones, which are rough, oxidised and full of defects. Our 52 barriers with HSE06's edges are a mean of 0.6 eV (28%) off, counting three that we couldn't calculate as wholly wrong, and their changes between electrodes 0.47 eV (94%), with 71% of signs right. In GaN the Fermi level always came out too near the valence band, by up to 1.2 eV. In our own tests, HSE06 in the whole stack differed from its edges alone by a mean of 0.15 eV, and by up to 0.7 (25%). An electrode twice as thick moved two stacks' barriers by up to 0.07 eV (3%), and Quantum ESPRESSO matched VASP's PBEsol barriers to a mean of 0.01 eV (under 1%). The barriers' changes on switching also miss our mark. Eight are a mean of 0.7 eV (130%) from measured ones, which is worse than guessing no change. SrRuO₃'s screening length on BaTiO₃ is 2.1 and 3.4 times two measured ones. An electrode twice as thick moved two stacks' changes by 0.05 eV (14 and 10%). Faces of nearly the same energy can have very different barriers, and the search can miss a lower one. Between HfO₂, Hf₀.₅Zr₀.₅O₂ and ZrO₂ on one electrode, beyond the usual shift between those films, 30% of the barriers differed by over 0.25 eV (14% of their mean), and the worst by 2.5 eV, which can reverse the change on switching. So such a difference may come from the face that was found, and not from the film or electrode.", "numerical_checks": {"polarised_upwards": "The relaxation took 38 DFT points, and left a largest force of 0.007 eV/Å. A single point with spin ended with moments of up to 1.31 µB, on Ru, and an energy 0.559 eV a cell lower. A finer k-mesh moves PBEsol's barriers by up to 0.059 eV (3.5% of its gap), and the voltage across the film from 0.083 to 0.139 V (by 68%). Spin moves r²SCAN+rVV10's barriers by up to 0.018 eV (0.9% of its gap), and the voltage across the film from 0.066 to 0.043 V (by 36%).", "polarised_downwards": "The relaxation took 26 DFT points, and left a largest force of 0.021 eV/Å. A single point with spin ended with moments of up to 1.31 µB, on Ru, and an energy 0.557 eV a cell lower. A finer k-mesh moves PBEsol's barriers by up to 0.061 eV (3.6% of its gap), and the voltage across the film from 0.068 to 0.115 V (by 68%). Spin moves r²SCAN+rVV10's barriers by up to 0.017 eV (0.8% of its gap), and the voltage across the film from 0.054 to 0.030 V (by 45%)."}, "doubts": ["Some of these results are doubtful; see the notes after them."], "the_film's_bulk": {"lattice": "stress-free", "atoms_in_its_cell": 5, "that_cell's_r²SCAN+rVV10_edges_A": [3.879, 3.879, 4.179], "angles_deg": [90.0, 90.0, 90.0], "gaps_eV": {"r²SCAN+rVV10": 2.04, "PBEsol": 1.7, "LDA": 1.64, "RPBE": 1.78, "TASK": 2.55, "HSE06": 2.94}, "the_polar_phase's_r²SCAN+rVV10_polarisation_across_the_film_uC_per_cm2": 91.8, "its_PBEsol_optical_permittivity": 6.77}, "the_bottom_electrode": {"crystal": "cubic perovskite SrRuO₃", "face": "SrO-ended SrRuO₃(001)", "r²SCAN+rVV10_bulk_a_b_c_A": [3.919, 3.919, 3.919], "principal_strains_to_fit_the_film_percent": [-1.0, -1.0], "atomic_planes": 7, "atoms_in_its_first_plane": {"Sr": 1, "O": 1}}, "the_top_electrode": {"crystal": "fcc Al", "face": "Al(001)", "r²SCAN+rVV10_bulk_a_b_c_A": [3.984, 3.984, 3.984], "principal_strains_to_fit_the_film_percent": [-2.6, -2.6], "atomic_planes": 5, "atoms_in_its_first_plane": {"Al": 2}}, "polarised_upwards": {"outcome": "Its polarisation reversed.", "between_the_outermost_cation_planes_A": 33.17, "barriers_at_the_bottom_and_top_eV": {"r²SCAN+rVV10": {"for_electrons": [-0.2, -0.13], "for_holes": [2.18, 2.11]}, "PBEsol": {"for_electrons": [-0.23, -0.15], "for_holes": [1.86, 1.78]}, "LDA": {"for_electrons": [-0.24, -0.15], "for_holes": [1.81, 1.73]}, "RPBE": {"for_electrons": [-0.21, -0.13], "for_holes": [1.93, 1.85]}, "TASK": {"for_electrons": [-0.17, -0.13], "for_holes": [2.66, 2.62]}, "PBEsol_on_a_finer_k-mesh": {"for_electrons": [-0.23, -0.09], "for_holes": [1.86, 1.72]}, "r²SCAN+rVV10_with_spin": {"for_electrons": [-0.18, -0.14], "for_holes": [2.16, 2.12]}}, "r²SCAN+rVV10_in_the_middle": {"upward_polarisation_of_its_structure_at_no_field_uC_per_cm2": -89.1, "upward_displacement_field_uC_per_cm2": -89.0, "strain_across_the_film_percent": -0.4}, "r²SCAN+rVV10_cation_planes_from_the_bottom": {"height_A": [0.0, 1.9, 4.04, 5.95, 8.12, 10.04, 12.23, 14.16, 16.37, 18.3, 20.54, 22.47, 24.72, 26.66, 28.93, 30.87, 33.17], "cations'_offset_above_their_layer's_anions_A": [-0.2, -0.33, -0.27, -0.37, -0.3, -0.41, -0.32, -0.44, -0.33, -0.47, -0.34, -0.49, -0.36, -0.52, -0.38, -0.54, -0.45], "that_offset_in_the_bulk_A": [0.34, 0.47, 0.34, 0.47, 0.34, 0.47, 0.34, 0.47, 0.34, 0.47, 0.34, 0.47, 0.34, 0.47, 0.34, 0.47, 0.34], "states_at_the_Fermi_level_per_eV_and_cation": [0.45, 0.0066, 0.55, 0.0055, 0.44, 0.0045, 0.34, 0.0035, 0.28, 0.003, 0.26, 0.0029, 0.29, 0.0034, 0.37, 0.0077, 0.4], "cations'_mean_Bader_charge_e": [2.26, 1.42, 2.28, 1.43, 2.28, 1.43, 2.28, 1.42, 2.28, 1.42, 2.28, 1.42, 2.27, 1.42, 2.26, 1.42, 2.18]}, "r²SCAN+rVV10_interfaces": {"bottom": {"outermost_cations_to_the_electrode's_first_plane_A": 1.94, "that_plane's_buckling_A": 0.28, "outermost_non-metals'_heights_beyond_those_cations_A": {"O": [-0.2, -0.2]}, "contacts_from_the_film_to_the_electrode": [{"pair": "Ti–O", "per_nm2": 6.6, "shortest_and_mean_A": [1.8, 1.8]}, {"pair": "O–Sr", "per_nm2": 26.6, "shortest_and_mean_A": [3.0, 3.0]}, {"pair": "Ti–Sr", "per_nm2": 26.6, "shortest_and_mean_A": [3.44, 3.44]}, {"pair": "Pb–Sr", "per_nm2": 6.6, "shortest_and_mean_A": [3.98, 3.98]}], "the_film_is_reconstructed_here": "Its atoms under the outermost cations lie up to 0.6 Å from the bulk's sites.", "Bader_charge_of_the_electrode's_nearer_half_e_per_nm2": -0.54, "outermost_non-metals'_mean_Bader_charges_e": {"O": -1.29}, "search": "Of 2 structures relaxed on PET-MAD, no other was distinct and low enough to try in DFT."}, "top": {"outermost_cations_to_the_electrode's_first_plane_A": 2.29, "that_plane's_buckling_A": 0.0, "outermost_non-metals'_heights_beyond_those_cations_A": {"O": [0.45, 0.45]}, "contacts_from_the_film_to_the_electrode": [{"pair": "O–Al", "per_nm2": 13.3, "shortest_and_mean_A": [1.84, 1.84]}, {"pair": "Ti–Al", "per_nm2": 26.6, "shortest_and_mean_A": [3.0, 3.0]}], "the_film_is_reconstructed_here": "Its atoms under the outermost cations lie up to 0.7 Å from the bulk's sites.", "Bader_charge_of_the_electrode's_nearer_half_e_per_nm2": 7.03, "outermost_non-metals'_mean_Bader_charges_e": {"O": -1.43}, "search": "Of 4 structures relaxed on PET-MAD, no other was distinct and low enough to try in DFT."}}, "r²SCAN+rVV10_structure": {"formula": "Ti9O36Pb8Al10Sr4Ru3", "cell_A": [[3.879, 0.0, 0.0], [0.0, 3.879, 0.0], [0.0, 1.939, 60.394]], "atoms_x_y_z_A": "O 1.94 1.94 -14.08; Sr 0.00 0.00 -13.56; O 0.00 1.94 -11.94; O 1.94 0.00 -11.94; Ru 1.94 1.94 -11.91; O 1.94 1.94 -9.91; Sr 0.00 0.00 -9.83; Ru 1.94 1.94 -7.88; O 0.00 1.94 -7.88; O 1.94 0.00 -7.88; Sr 0.00 0.00 -5.93; O 1.94 1.94 -5.86; Ru 1.94 1.94 -3.88; O 0.00 1.94 -3.78; O 1.94 0.00 -3.78; Sr 0.00 0.00 -2.08; O 1.94 1.94 -1.80; Ti 1.94 1.94 0.00; O 1.94 0.00 0.20; O 0.00 1.94 0.20; Pb 0.00 0.00 1.90; O 1.94 1.94 2.23; Ti 1.94 1.94 4.04; O 1.94 0.00 4.31; O 0.00 1.94 4.31; Pb 0.00 0.00 5.95; O 1.94 1.94 6.32; Ti 1.94 1.94 8.12; O 0.00 1.94 8.41; O 1.94 0.00 8.42; Pb 0.00 0.00 10.04; O 1.94 1.94 10.45; Ti 1.94 1.94 12.23; O 1.94 0.00 12.55; O 0.00 1.94 12.55; Pb 0.00 0.00 14.16; O 1.94 1.94 14.60; Ti 1.94 1.94 16.37; O 0.00 1.94 16.70; O 1.94 0.00 16.71; Pb 0.00 0.00 18.30; O 1.94 1.94 18.77; Ti 1.94 1.94 20.54; O 1.94 0.00 20.88; O 0.00 1.94 20.88; Pb 0.00 0.00 22.47; O 1.94 1.94 22.96; Ti 1.94 1.94 24.72; O 1.94 0.00 25.08; O 0.00 1.94 25.08; Pb 0.00 0.00 26.66; O 1.94 1.94 27.17; Ti 1.94 1.94 28.93; O 1.94 0.00 29.31; O 0.00 1.94 29.31; Pb 0.00 0.00 30.87; O 1.94 1.94 31.41; Ti 1.94 1.94 33.17; O 1.94 0.00 33.62; O 0.00 1.94 33.62; Al 1.94 0.00 35.46; Al 0.00 1.94 35.46; Al 0.00 0.00 37.45; Al 1.94 1.94 37.54; Al 0.00 1.94 39.59; Al 1.94 0.00 39.63; Al 0.00 0.00 41.72; Al 1.94 1.94 41.74; Al 0.00 1.94 43.61; Al 1.94 0.00 44.53"}}, "polarised_downwards": {"outcome": "It stays polar, with 97% of the bulk's polarisation across its middle.", "between_the_outermost_cation_planes_A": 33.19, "barriers_at_the_bottom_and_top_eV": {"r²SCAN+rVV10": {"for_electrons": [-0.17, -0.12], "for_holes": [2.16, 2.11]}, "PBEsol": {"for_electrons": [-0.2, -0.13], "for_holes": [1.84, 1.78]}, "LDA": {"for_electrons": [-0.21, -0.13], "for_holes": [1.79, 1.72]}, "RPBE": {"for_electrons": [-0.18, -0.12], "for_holes": [1.91, 1.85]}, "TASK": {"for_electrons": [-0.15, -0.11], "for_holes": [2.65, 2.61]}, "PBEsol_on_a_finer_k-mesh": {"for_electrons": [-0.18, -0.07], "for_holes": [1.83, 1.71]}, "r²SCAN+rVV10_with_spin": {"for_electrons": [-0.15, -0.12], "for_holes": [2.15, 2.12]}}, "r²SCAN+rVV10_in_the_middle": {"upward_polarisation_of_its_structure_at_no_field_uC_per_cm2": -89.3, "upward_displacement_field_uC_per_cm2": -89.2, "strain_across_the_film_percent": -0.4}, "r²SCAN+rVV10_cation_planes_from_the_bottom": {"height_A": [0.0, 1.91, 4.06, 5.98, 8.16, 10.09, 12.29, 14.22, 16.44, 18.37, 20.6, 22.53, 24.78, 26.71, 28.98, 30.9, 33.19], "cations'_offset_above_their_layer's_anions_A": [-0.21, -0.34, -0.28, -0.39, -0.31, -0.42, -0.32, -0.44, -0.33, -0.46, -0.34, -0.48, -0.35, -0.51, -0.37, -0.52, -0.44], "that_offset_in_the_bulk_A": [-0.34, -0.47, -0.34, -0.47, -0.34, -0.47, -0.34, -0.47, -0.34, -0.47, -0.34, -0.47, -0.34, -0.47, -0.34, -0.47, -0.34], "states_at_the_Fermi_level_per_eV_and_cation": [0.47, 0.0067, 0.55, 0.0054, 0.41, 0.0041, 0.29, 0.0031, 0.24, 0.0026, 0.23, 0.0026, 0.26, 0.0031, 0.36, 0.0076, 0.42], "cations'_mean_Bader_charge_e": [2.25, 1.42, 2.28, 1.43, 2.28, 1.43, 2.28, 1.43, 2.28, 1.42, 2.28, 1.42, 2.27, 1.42, 2.27, 1.42, 2.18]}, "r²SCAN+rVV10_interfaces": {"bottom": {"outermost_cations_to_the_electrode's_first_plane_A": 1.94, "that_plane's_buckling_A": 0.29, "outermost_non-metals'_heights_beyond_those_cations_A": {"O": [-0.21, -0.21]}, "contacts_from_the_film_to_the_electrode": [{"pair": "Ti–O", "per_nm2": 6.6, "shortest_and_mean_A": [1.8, 1.8]}, {"pair": "O–Sr", "per_nm2": 26.6, "shortest_and_mean_A": [3.01, 3.01]}, {"pair": "Ti–Sr", "per_nm2": 26.6, "shortest_and_mean_A": [3.45, 3.45]}, {"pair": "Pb–Sr", "per_nm2": 6.6, "shortest_and_mean_A": [4.0, 4.0]}], "Bader_charge_of_the_electrode's_nearer_half_e_per_nm2": -0.58, "outermost_non-metals'_mean_Bader_charges_e": {"O": -1.29}, "search": "Of 2 structures relaxed on PET-MAD, no other was distinct and low enough to try in DFT."}, "top": {"outermost_cations_to_the_electrode's_first_plane_A": 2.29, "that_plane's_buckling_A": 0.0, "outermost_non-metals'_heights_beyond_those_cations_A": {"O": [0.44, 0.44]}, "contacts_from_the_film_to_the_electrode": [{"pair": "O–Al", "per_nm2": 13.3, "shortest_and_mean_A": [1.84, 1.84]}, {"pair": "Ti–Al", "per_nm2": 26.6, "shortest_and_mean_A": [3.0, 3.0]}], "Bader_charge_of_the_electrode's_nearer_half_e_per_nm2": 7.02, "outermost_non-metals'_mean_Bader_charges_e": {"O": -1.43}, "search": "Of 4 structures relaxed on PET-MAD, no other was distinct and low enough to try in DFT."}}, "r²SCAN+rVV10_structure": {"formula": "Ti9O36Pb8Sr4Ru3Al10", "cell_A": [[3.879, 0.0, 0.0], [0.0, 3.879, 0.0], [0.0, 1.939, 60.377]], "atoms_x_y_z_A": "O 1.94 1.94 -14.08; Sr 0.00 0.00 -13.57; O 0.00 1.94 -11.95; O 1.94 0.00 -11.95; Ru 1.94 1.94 -11.92; O 1.94 1.94 -9.92; Sr 0.00 0.00 -9.84; Ru 1.94 1.94 -7.89; O 0.00 1.94 -7.89; O 1.94 0.00 -7.89; Sr 0.00 0.00 -5.94; O 1.94 1.94 -5.87; Ru 1.94 1.94 -3.89; O 0.00 1.94 -3.78; O 1.94 0.00 -3.78; Sr 0.00 0.00 -2.09; O 1.94 1.94 -1.80; Ti 1.94 1.94 0.00; O 1.94 0.00 0.21; O 0.00 1.94 0.21; Pb 0.00 0.00 1.91; O 1.94 1.94 2.25; Ti 1.94 1.94 4.06; O 1.94 0.00 4.34; O 0.00 1.94 4.34; Pb 0.00 0.00 5.98; O 1.94 1.94 6.37; Ti 1.94 1.94 8.16; O 1.94 0.00 8.47; O 0.00 1.94 8.47; Pb 0.00 0.00 10.09; O 1.94 1.94 10.51; Ti 1.94 1.94 12.29; O 1.94 0.00 12.61; O 0.00 1.94 12.61; Pb 0.00 0.00 14.22; O 1.94 1.94 14.66; Ti 1.94 1.94 16.44; O 1.94 0.00 16.77; O 0.00 1.94 16.77; Pb 0.00 0.00 18.37; O 1.94 1.94 18.83; Ti 1.94 1.94 20.60; O 1.94 0.00 20.94; O 0.00 1.94 20.94; Pb 0.00 0.00 22.53; O 1.94 1.94 23.01; Ti 1.94 1.94 24.78; O 1.94 0.00 25.13; O 0.00 1.94 25.13; Pb 0.00 0.00 26.71; O 1.94 1.94 27.22; Ti 1.94 1.94 28.98; O 1.94 0.00 29.35; O 0.00 1.94 29.35; Pb 0.00 0.00 30.90; O 1.94 1.94 31.43; Ti 1.94 1.94 33.19; O 1.94 0.00 33.63; O 0.00 1.94 33.63; Al 1.94 0.00 35.47; Al 0.00 1.94 35.47; Al 0.00 0.00 37.46; Al 1.94 1.94 37.54; Al 0.00 1.94 39.59; Al 1.94 0.00 39.63; Al 0.00 0.00 41.71; Al 1.94 1.94 41.73; Al 0.00 1.94 43.60; Al 1.94 0.00 44.51"}}, "notes_on_the_results": {"doubts": ["With the film polarised upwards, it didn't keep its starting state throughout. Its polarisation reversed.", "With the film polarised upwards, the top electrode's plane 5, counted from the film, rearranged, with atoms 0.5 Å (rms) from its crystal's sites.", "With the film polarised upwards, a finer k-mesh moves PBEsol's barriers by up to 0.059 eV (3.5% of its gap), and the voltage across the film from 0.083 to 0.139 V (by 68%).", "With the film polarised upwards, in r²SCAN+rVV10 a band edge at a face is past the Fermi level, so carriers have spilled into the film and fill its middle. ", "With the film polarised downwards, the top electrode's plane 5, counted from the film, rearranged, with atoms 0.5 Å (rms) from its crystal's sites.", "With the film polarised downwards, in r²SCAN+rVV10 a band edge at a face is past the Fermi level, so carriers have spilled into the film and fill its middle. "]}, "run_times": ["r²SCAN+rVV10 relaxation of the film's bulk crystal in VASP (5 atoms): 538 s on 32 vCPUs (AMD EPYC).", "r²SCAN+rVV10, PBEsol, LDA, RPBE, TASK band edges of the film's bulk crystal in VASP (5 atoms): 48 s on 32 vCPUs (AMD EPYC).", "r²SCAN+rVV10, HSE06 band edges of the film's bulk crystal in VASP (5 atoms): 689 s on 32 vCPUs (AMD EPYC).", "r²SCAN+rVV10 Berry phases and PBEsol optical permittivity of the film's bulk crystal in VASP (5 atoms): 880 s on 32 vCPUs (AMD EPYC).", "r²SCAN+rVV10 relaxation of an electrode's bulk crystal in VASP, 2 runs (4 to 5 atoms): 194 to 482 s each on 16 vCPUs (AMD EPYC).", "search for an interface's structure with the learned potential PET-MAD, 4 runs (28 to 35 atoms): 28 to 52 s each on 8 vCPUs (AMD EPYC, Intel Xeon).", "search for the contact between two electrodes with the learned potential PET-MAD (27 atoms): 67 s on 32 vCPUs (AMD EPYC).", "first relaxation of a capacitor with the learned potential PET-MAD, 2 runs (70 atoms): 16 to 21 s each on 8 vCPUs (AMD EPYC).", "r²SCAN+rVV10 relaxation of a capacitor in VASP, with steps from PET-MAD, 9 runs (70 atoms): 1,360 to 4,251 s each on 32 vCPUs (AMD EPYC, Intel Xeon).", "r²SCAN+rVV10 single point of a capacitor in VASP, with Bader charges by critic2, 6 runs (70 atoms): 584 to 1,088 s each on 32 vCPUs (AMD EPYC, Intel Xeon).", "PBEsol, LDA, RPBE single points of a capacitor in VASP, 2 runs (70 atoms): 966 to 1,012 s each on 32 vCPUs (AMD EPYC, Intel Xeon).", "PBEsol single point of a capacitor in VASP, 2 runs (70 atoms): 792 to 2,147 s each on 32 vCPUs (AMD EPYC, Intel Xeon).", "r²SCAN+rVV10 single point of a capacitor with spin in VASP, 2 runs (70 atoms): 1,875 to 1,934 s each on 32 vCPUs (AMD EPYC).", "TASK single point of a capacitor in VASP, 2 runs (70 atoms): 567 to 586 s each on 32 vCPUs (AMD EPYC).", "r²SCAN+rVV10 band edges and Berry phase of a crystal that repeats the film's middle in VASP, 2 runs (5 atoms): 103 to 146 s each on 32 vCPUs (AMD EPYC, Intel Xeon)."]}